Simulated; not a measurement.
{"property": "capture of carriers at a defect's level", "host": "diamond", "formula": "C", "space_group": "Fd-3m", "defect": "Ag on a site of C", "symbol": "Ag_C", "level": "(0/-1)", "series": ["Capture at the levels of Ag_C in diamond", "Capture at the (0/-1) level of Ag_C in diamond, alone and with a neighbouring defect", "Capture at the (0/-1) level of defects on a site of C in diamond", "Capture at the (0/-1) level of Ag on a group-IV site, in several hosts"], "method": "Every value is calculated by DFT, and not measured, in our plane-wave PAW DFT code. Each is under its method's name: the screened hybrid HSE06; DD-r²SCAN, which is r²SCAN with a share of 1/ε∞ = 0.173 of unscreened exact exchange; the middle-range hybrid HISS; or plain r²SCAN, whose gap is too narrow. The cell has 216 sites, on r²SCAN's lattice, with a shifted 2×2×2 k-mesh and smooth cutoffs centred on 390 eV (HSE06 and HISS) and 420 eV (DD-r²SCAN and r²SCAN). Each charge's start came from a search of many sites, shapes and spins in r²SCAN and HSE06. HSE06 relaxed those starts. To find two states that a downhill path joins, one charge's structure is then given the other charge and relaxed. Each method relaxed both states at those spins, and followed each along the line through the minima, with closed shells kept unpolarised. Lower electronic states were searched for at both minima's structures, and not at the other points. The points take a looser SCF tolerance than the default, which moved a test's energy by under 0.2 meV. Where the carrier leaves its orbital on the defect, the difference of the two curves is extended as a straight line. Levels have Kumagai and Oba's correction (Phys. Rev. B 89, 195205), and count from that method's own band edges. Cross-sections follow Alkauskas, Yan and Van de Walle (Phys. Rev. B 90, 075202), on each method's anharmonic curves. All take HSE06's electron–phonon coupling with the bands within 26 meV of the edge, uncorrected for the cell's charge, and a point charge's Sommerfeld factor at HSE06's harmonic mean mass. That analysis is by our own code. There is no spin–orbit coupling, dispersion term, vibrational entropy or narrowing of the gap by vibrations.", "lab_check": {"result": "This kind missed most of the marks that were set before it was compared with measurements. Only its levels passed. The figures are HSE06's, mostly for Si, Ge and GaN, and no gate oxide or silicon nitride was checked.", "levels": "Passed in HSE06 and DD-r²SCAN, and missed in the other two. 55 of 57 were found, and missed by 0.13 eV on average (10% of the gap), and by up to 0.67. DD-r²SCAN's missed by 0.13, HISS's by 0.18 and r²SCAN's by 0.28. Differences within a host missed by 0.14 eV, which is 90% of their mean size, though those over 0.2 eV had the right sign in 93% of pairs. The only three in oxides (Ga₂O₃ and ZnO) were all about 0.4 eV too shallow (34 to 71% of their depth). HSE06's gaps of GaN and AlN are 8% too narrow, and the other hybrids' 5 to 16% too wide. Oxides' gaps may be further off.", "relaxation_energies": "Missed. 20 were too large by 0.17 eV on average (53% of the measured mean), as an offset and not a factor, and the other hybrids' were larger still. In GaN about 0.07 eV of that comes from how the measured ones are defined. Changes within a host were good to 28%, and those over 0.1 eV had the right sign in 96% of pairs. Ten phonon energies were 37% too low, largely as they leave out the ions beyond the cell.", "light": "Missed. All 16 energies were too low, by 0.45 eV on average (17%; DD-r²SCAN's missed by 12% and HISS's by 11%) and by up to 1.3 in ZnO, though changes over 0.2 eV within a host all had the right sign. Ten widths in GaN were within 11% on average, but their order was unreliable.", "cross_sections": "Missed badly. 30 of 44 got a value. The 16 that release under three times their relaxation energy were off by a median factor of 10, and by up to 10⁵. The other 14 were off by a median factor of about 6,000, and by up to 10¹⁰ or more, nearly all too low, as were all 7 at attractive centres.", "barriers": "Missed. The cross-sections' own had a value for only 11, which missed by 0.02 eV on average, or as much as their size. Of the 16 classical barriers on the curves, 8 were under 0.1 eV, and the rest were 0.12 to 2.3 eV. So a high barrier or a small cross-section here doesn't show that the real capture is slow."}, "known_error": "A random sample, of 69 levels of 25 defects, was repeated in HSE06 in a cell about twice as large, at one k-point. In gaps over 2 eV the levels moved by 0.3% of the gap on average, the relaxation energies by 1.5% of their mean and the barriers by 5% of theirs. In narrower gaps those were 1.3%, 7% and 27%, the last mostly in a few cases. Cross-sections typically moved under twofold, but at worst by over 10⁵ (in Ge). By the later, fuller set of those repeats, about one in nine distances between the minima, and one in seven Huang–Rhys factors, moved by 10% or more. Searching 26 crossings in all coordinates changed their barriers by about 20% of their mean, and lowered 5 by over 0.1 eV. In a small cell, VASP's HSE06 repeated 172 sums of the two relaxation energies to 0.3% of their mean in the wider gaps, and to 0.5% in the narrower. In one more it ended in another electronic state, and was 55% higher. A barrier that rests on an extended curve is rough. Searching 47 defects again, with three times the random moves, found a state that was over 0.1 eV lower at 5 of their 154 stable charges (3%), all in oxides.", "definitions": "Q is the mass-weighted distance along the straight line from the higher charge's minimum (x = 0) to the lower's (x = 1). A charge's relaxation energy is its energy at the other's structure above its own minimum. Its phonon energy is from the cell's curvature along Q about that minimum, and its Huang–Rhys factor counts the phonons in its relaxation. A barrier on the curves is the least classical energy at which the two states meet, with the carrier at its band's edge. Tunnelling or a crossing off the line can make a real activation energy far lower, and a repulsive centre's field adds to it. Marcus's is (released − λ)²/4λ, for the mean relaxation energy λ, where the two are within twofold. A capture is inverted if it releases more than the final charge's relaxation energy. Light's energies are vertical ones, between the level and that band's edge. They're given where they lie in the gap and both charges keep the carrier on the defect, and don't show that it glows. A width is at half height, for a Gaussian. It takes one vibration along the line for all those in the cell, and so is narrower than they would give wherever soft and stiff ones both take part. A cross-section is for direct capture by many phonons alone, into one final structure, and is the coefficient over √(3kT/m), with the density-of-states mass. It leaves out capture through excited or hydrogen-like states, other vibrations, Auger capture and light, so a real one can be far larger. The carrier is taken to be in its band, though many oxides trap holes by themselves. A host's atom between the sites, with an empty site beside it, has sometimes just swung aside by about 1 Å, with its bonds whole. A small v is a vacancy.", "notes_with_values_in_HSE06_unless_they_name_another_method": ["Some of these results are doubtful; see the notes after them."], "band_gap_eV": {"HSE06": 5.29, "DD-r²SCAN": 5.59, "HISS": 6.02, "r²SCAN": 4.36}, "level_above_valence_band_eV": {"HSE06": 3.34, "DD-r²SCAN": 3.56, "HISS": 3.75, "r²SCAN": 2.9}, "distance_between_the_minima_u½Å": {"HSE06": 0.94, "DD-r²SCAN": 0.92, "HISS": 0.77, "r²SCAN": 0.91}, "longest_move_of_an_atom_Å": {"HSE06": 0.08, "DD-r²SCAN": 0.07, "HISS": 0.06, "r²SCAN": 0.07}, "states": [{"charge": 0, "net_spin_μB": 3, "structure_in_HSE06": "One Ag lies on a 4-fold site of C, with 12 C at 1.90 to 2.58 Å. Only an atom's twelve nearest neighbours are counted, and others may be as near as the last.", "relaxation_energy_eV": {"HSE06": 0.15, "DD-r²SCAN": 0.15, "HISS": 0.12, "r²SCAN": 0.14}, "phonon_energy_meV": {"HSE06": 37, "DD-r²SCAN": 38, "HISS": 40, "r²SCAN": 37}, "Huang_Rhys_factor": {"HSE06": 3.9, "DD-r²SCAN": 3.9, "HISS": 2.9, "r²SCAN": 3.7}}, {"charge": -1, "net_spin_μB": 2, "structure_in_HSE06": "One Ag lies on a 4-fold site of C, with 12 C at 1.88 to 2.62 Å. Only an atom's twelve nearest neighbours are counted, and others may be as near as the last.", "relaxation_energy_eV": {"HSE06": 0.12, "DD-r²SCAN": 0.13, "HISS": 0.13, "r²SCAN": 0.09}, "phonon_energy_meV": {"HSE06": 35, "DD-r²SCAN": 36, "HISS": 43, "r²SCAN": 35}, "Huang_Rhys_factor": {"HSE06": 3.5, "DD-r²SCAN": 3.5, "HISS": 3.0, "r²SCAN": 2.6}}], "electron_capture": {"reaction": "Ag_C(0) + e⁻ → Ag_C(-1)", "centre": "neutral", "energy_released_eV": {"HSE06": 1.96, "DD-r²SCAN": 2.03, "HISS": 2.27, "r²SCAN": 1.46}, "barrier_rests_on_an_extended_curve_in": "HSE06, DD-r²SCAN and HISS", "barrier_on_the_curves_eV": {"HSE06": "over 2.5", "DD-r²SCAN": "over 2.5", "HISS": "over 2.5", "r²SCAN": "not found, as the level stops moving"}, "Marcus's_barrier_eV": {"HSE06": "over 2.5", "DD-r²SCAN": "over 2.5", "HISS": "over 2.5", "r²SCAN": "over 2.5"}, "emitted_light_eV": {"HSE06": 1.83, "DD-r²SCAN": 1.9, "HISS": 2.14, "r²SCAN": 1.37}, "its_width_at_0_K_eV": {"DD-r²SCAN": 0.15, "HISS": 0.18}, "absorbed_light_that_frees_the_carrier_eV": {"HSE06": 2.1, "DD-r²SCAN": 2.17, "HISS": 2.38, "r²SCAN": 1.6}, "doubts_on_the_cross_section": "In HSE06 the capture releases over three times its relaxation energy, where one vibration gives far too little, and other routes usually take over.", "direct_multiphonon_cross_section_at_300_K_cm²": {"HSE06": "under 1e-24", "DD-r²SCAN": "under 1e-24", "HISS": "under 1e-24"}, "in_HSE06": {"coupling_eV_per_u½Å": 0.0046, "coupling_taken_at": "Ag_C(-1)", "Sommerfeld_factor_at_300_K": 1.0}}, "hole_capture": {"reaction": "Ag_C(-1) + h⁺ → Ag_C(0)", "centre": "attractive", "energy_released_eV": {"HSE06": 3.34, "DD-r²SCAN": 3.56, "HISS": 3.75, "r²SCAN": 2.9}, "barrier_on_the_curves_eV": {"HSE06": "over 2.5", "DD-r²SCAN": "over 2.5", "HISS": "over 2.5", "r²SCAN": "over 2.5"}, "Marcus's_barrier_eV": {"HSE06": "over 2.5", "DD-r²SCAN": "over 2.5", "HISS": "over 2.5", "r²SCAN": "over 2.5"}, "emitted_light_eV": {"HSE06": 3.19, "DD-r²SCAN": 3.41, "HISS": 3.63, "r²SCAN": 2.76}, "its_width_at_0_K_eV": {"HSE06": 0.18, "DD-r²SCAN": 0.18, "HISS": 0.16, "r²SCAN": 0.17}, "absorbed_light_that_frees_the_carrier_eV": {"HSE06": 3.46, "DD-r²SCAN": 3.68, "HISS": 3.88, "r²SCAN": 2.99}, "doubts_on_the_cross_section": "In HSE06 the capture releases over three times its relaxation energy, where one vibration gives far too little, and other routes usually take over. An attractive centre often captures much faster through its hydrogen-like states.", "direct_multiphonon_cross_section_at_300_K_cm²": {"HSE06": "under 1e-24", "DD-r²SCAN": "under 1e-24", "HISS": "under 1e-24", "r²SCAN": "under 1e-24"}, "in_HSE06": {"coupling_eV_per_u½Å": 0.0099, "coupling_taken_at": "Ag_C(-1)", "Sommerfeld_factor_at_300_K": 16.0}}, "agreement_between_methods": {"the_level_lies": {"in the gap's upper half": "HSE06, DD-r²SCAN, HISS and r²SCAN"}, "the_lower_barrier_on_the_curves_is": {"neither, within 0.05 eV or both too high": "HSE06, DD-r²SCAN and HISS"}, "the_electron's_capture_is": {"inverted": "HSE06, DD-r²SCAN, HISS and r²SCAN"}, "the_hole's_capture_is": {"inverted": "HSE06, DD-r²SCAN, HISS and r²SCAN"}, "range_of_λ_among_the_hybrids_as_percent_of_its_mean": 11}, "atoms_in_HSE06": {"orbital_that_takes_the_carrier": "By Löwdin's projections at x = 0.5 and one k-point, which can make like atoms differ, it has 31% on C3 (mostly p), 27% on C4 (mostly p) and 15% on Ag1 (mostly d), and 3% on the half of the atoms that is furthest from the defect.", "bonds_and_near_distances_that_change_most_Å_from_0_to_-1": ["C7–Ag1 2.579 → 2.521", "C8–Ag1 2.579 → 2.522", "C6–Ag1 2.579 → 2.522", "C5–Ag1 2.579 → 2.522", "C9–Ag1 2.579 → 2.626", "C10–Ag1 2.580 → 2.626"], "columns": "atom | place at x = 0, in Å from the defect's middle | move to x = 1, in Å | moments at x = 0 and 1, in μB", "nearest_atoms": ["Ag1 | 0.00 0.00 0.00 | 0.00 0.08 0.00 | 0.63 0.47", "C1 | 1.09 -1.10 -1.09 | -0.02 0.01 0.02 | 0.31 0.28", "C2 | -1.10 -1.10 1.09 | 0.02 0.01 -0.02 | 0.31 0.28", "C3 | -1.10 1.09 -1.09 | -0.04 -0.03 -0.04 | 0.31 0.12", "C4 | 1.09 1.09 1.10 | 0.04 -0.03 0.04 | 0.31 0.11", "C5 | 1.82 1.82 0.02 | 0.01 -0.01 0.02 | 0.03 0.02", "C6 | -0.02 1.82 -1.82 | -0.02 -0.01 -0.01 | 0.03 0.02", "C7 | 0.02 1.82 1.82 | 0.02 -0.01 0.01 | 0.03 0.02", "C8 | -1.82 1.82 -0.02 | -0.01 -0.01 -0.02 | 0.03 0.02", "C9 | 0.02 -1.82 -1.82 | 0.00 0.01 0.01 | 0.03 0.02", "C10 | -1.82 -1.82 0.02 | 0.01 0.01 0.00 | 0.03 0.02"]}, "curves_in_HSE06": {"columns": "x | Q in u½Å | the cell's energy in eV above its own minimum, of Ag_C(0) | of Ag_C(-1). Brackets mark a point that the curve leaves out, as one charge's electrons are changing their state there or before it, and a dash one that wasn't obtained.", "points": ["-4.26 | -4.00 | 2.600 | –", "-3.13 | -2.94 | 1.401 | –", "-2.05 | -1.93 | 0.600 | –", "-0.99 | -0.93 | 0.139 | (0.185)", "0.00 | 0.00 | 0.000 | (0.122)", "0.25 | 0.23 | 0.009 | 0.072", "0.50 | 0.47 | 0.036 | 0.032", "0.75 | 0.70 | 0.081 | 0.008", "1.00 | 0.94 | 0.145 | 0.000", "2.04 | 1.92 | 0.611 | 0.149", "3.07 | 2.88 | 1.402 | 0.621", "4.05 | 3.80 | 2.467 | 1.422", "5.02 | 4.72 | 3.848 | 2.622"]}, "host_crystal": {"primitive_cell_Å": ["0.0000 1.7799 -1.7799", "-1.7799 -1.7799 0.0000", "0.0000 1.7799 1.7799"], "supercell_matrix": [[-3, 0, 3], [-3, 0, -3], [-3, -6, -3]], "nearest_image_Å": 10.7, "means_over_directions_in_r²SCAN": {"optical_permittivity": 5.78, "static_permittivity": 5.78}, "masses_of_one_band_and_valley_in_HSE06": {"electron": {"density_of_states": 0.48, "harmonic_mean": 0.37}, "hole": {"density_of_states": 0.61, "harmonic_mean": 0.33}}}, "notes_on_the_results": {"notes_with_values_in_HSE06_unless_they_name_another_method": ["In the search for starts Ag_C(-1) had another spin within 0.1 eV, so its spin is undecided.", "In HSE06 and r²SCAN the carrier changes its orbital on the defect between the minima. The curves keep to one orbital, so barriers beyond that change are less sure.", "In r²SCAN the level stops moving along the line before it reaches the conduction band. An excited state, which an extended curve may follow, or other motions could still take it there, so this doesn't show that electrons are captured slowly."]}, "run_times": ["HSE06 relaxation and search for lower electronic states in our DFT code, 3 runs (216 atoms): 24 to 48 s each on one H100.", "HSE06 in our DFT code: both charges' relaxations, the points of both curves, and the searches for lower electronic states (216 atoms): 248 s on one H100.", "HSE06 relaxation of the perfect supercell, and band edges in the primitive cell, in our DFT code (216 atoms): 9 s on one H200.", "HSE06 electron–phonon couplings with the band edges in our DFT code (216 atoms): 152 s on one H100.", "DD-r²SCAN in our DFT code: both charges' relaxations, the points of both curves, and the searches for lower electronic states (216 atoms): 313 s on one H100.", "DD-r²SCAN relaxation of the perfect supercell, and band edges in the primitive cell, in our DFT code (216 atoms): 13 s on one H100.", "HISS in our DFT code: both charges' relaxations, the points of both curves, and the searches for lower electronic states (216 atoms): 275 s on one H100.", "HISS relaxation of the perfect supercell, and band edges in the primitive cell, in our DFT code (216 atoms): 27 s on one H200.", "r²SCAN in our DFT code: both charges' relaxations, the points of both curves, and the searches for lower electronic states (216 atoms): 1,192 s on 32 vCPUs (AMD EPYC 9755).", "r²SCAN relaxation of the perfect supercell, and band edges in the primitive cell, in our DFT code (216 atoms): 27 s on 32 vCPUs (AMD EPYC 9755)."]}